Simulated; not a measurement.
{"formula": "Ba3Y3ScTe8", "space_group": "R-3m", "property": "orbital make-up of the electronic states", "method": {"name": "r²SCAN+rVV10, with Löwdin's projections of the states", "program": "our DFT code", "known_error": "In our tests on 61 crystals, our DFT code and VASP agreed within 0.05 eV on a centre and 1 point on a share nine times in ten, but another choice of orbitals often changes a share by 10 to 60% of itself, and typically moves a centre by 0.1 eV, or by 0.3 for an early metal's d and 0.7 for a metal's p."}, "notes": ["Our DFT code projects the states on free atoms' orbitals, made orthogonal by Löwdin's method, and our own script averages over energy, so counts and shares are approximate.", "A shell's centre is the mean energy of the middle 80% of its filled states, over all its element's atoms, and its marks are the means around their 10% and 90% points. Its count includes its share of the bonds, so a formally empty shell has one too.", "Energies are from the Fermi level, and states are counted down to −17 eV. A shell may have gaps between its marks, so its centre is a mean and needn't be a level. Weight in a distant band can pull a mark far out, and the centre too.", "Densities of states are of both spins, and are converged to about 5%, except beside narrow peaks and in dips. Those at the Fermi level are averaged over about 0.1 eV, so beside a steep edge they take in its tail.", "The rest of the states lies in shells that aren't named, such as most elements' outer s, or in no orbital, as between the atoms. Most metals' empty p shells aren't projected on, so their neighbours' counts and shares take in part of that weight.", "The empty d shell of Ba is projected on for the shares, and not for the counts.", "The d shells of Ba, Y and Sc are wide enough to take in part of the neighbours' states, so their weight in the filled states and at the Fermi level can be too high.", "These states are calculated without spin–orbit coupling, which would split Ba 5p and Te 5p."], "values": {"filled_shells": {"Ba 5p": {"electrons_per_atom": 6.0, "centre_eV": -14.7, "lower_mark_eV": -14.9, "upper_mark_eV": -13.9}, "Y 4d": {"electrons_per_atom": 2.0, "centre_eV": null, "lower_mark_eV": null, "upper_mark_eV": -0.4}, "Sc 3d": {"electrons_per_atom": 1.7, "centre_eV": -3.11, "lower_mark_eV": null, "upper_mark_eV": -0.7}, "Te 5s": {"electrons_per_atom": 1.8, "centre_eV": -11.95, "lower_mark_eV": -12.7, "upper_mark_eV": -11.6}, "Te 5p": {"electrons_per_atom": 4.9, "centre_eV": -3.63, "lower_mark_eV": -4.8, "upper_mark_eV": -2.6}}, "states_at_the_fermi_level_per_eV_per_atom": 0.34, "mean_states_per_eV_per_atom_in_ranges_from_the_fermi_level": {"−1.5 to 0 eV": 0.089, "−0.3 to 0 eV": 0.28, "0 to 0.3 eV": 0.49, "0 to 1.5 eV": 0.76}, "shares_at_the_fermi_level_percent": {"Y 4d": 44, "Ba 5d": 25, "Sc 3d": 17, "Te 5p": 7, "the rest": 7}, "states_at_the_fermi_level_per_eV_per_atom_of_its_element": {"Ba 5d": 0.43, "Y 4d": 0.74, "Sc 3d": 0.87, "Te 5s": 0.002, "Te 5p": 0.046}}, "structure": {"cell": {"a": 8.88, "c": 23.805}, "sites": [["Ba", "9d", 0.5, 0, 0.5], ["Y", "9e", 0.5, 0, 0], ["Sc", "3a", 0, 0, 0], ["Te", "6c", 0, 0, 0.2608], ["Te", "18h", 0.1639, 0.8361, 0.0705]], "relaxed_in": "r²SCAN+rVV10", "starting_structure": "a calculated one from the Alexandria database"}, "ground_state": {"method": "r²SCAN+rVV10", "program": "our DFT code", "energy_above_hull_meV_per_atom": 50, "magnetic_order": "none"}, "notes_on_the_results": {"notes": ["Part of Y 4d lies far down, among the s bands, which pull its lower mark down to −9.8 eV, and can pull its centre too, which comes out at −3.76 eV, so neither is given as a value.", "Part of Sc 3d lies far down, among the s bands, which pull its lower mark down to −7.0 eV, so that isn't given as a value.", "Within 1.5 eV of the Fermi level the density of states, per eV and atom and averaged over about 0.1 eV, is highest (1.24) at +1.35 eV. Unaveraged, it is under 0.002, as in a gap or a very light band, from about −1.88 to −0.78 eV.", "The remaining notes are on the crystal's structure and ground state.", "The ground state's Fermi level lies about 0.8 eV above a gap of about 1.1 eV, with 2 electrons between them for every 15 atoms."]}, "run_times": {"this_property": ["Our DFT code, r²SCAN+rVV10 single point with density of states, 2 runs (15 atoms, 5×5×5 k-mesh, 9×9×9 k-mesh for the density of states): 55 to 64 s each on 16 vCPUs (AMD EPYC).", "Of these, the runs added for the analysis of the shells (methods run: r²SCAN+rVV10) used 15 vCPU-minutes.", "Of these, the runs added for the analysis of the Fermi level (methods run: r²SCAN+rVV10) used 17 vCPU-minutes.", "A calculation may also rest on runs that weren't added for it."]}}